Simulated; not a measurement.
{"material": "amorphous Hf₀.₇Ge₀.₃O₂ on monolayer MoSe₂", "family": "amorphous insulators on monolayer channels", "design": {"channel": "MoSe2", "host": "Hf", "guest": "Ge", "share": 0.3, "nitrogen": 0}, "what": "one periodic stack of amorphous Hf₀.₇Ge₀.₃O₂ and monolayer MoSe₂, with two interfaces", "formula": "Hf28Mo12Ge12H8O84Se24", "method": "A stack is periodic, with one perfect trigonal prismatic sheet of 12 formula units between the two faces of a film of the insulator. The film was melted and quenched alone by the learned potential PET-MAD, with every mass set to 25 u, and four hydrogens on each face, which extra anions balance (two H₂O in an oxide). Restraints kept it within 21 Å, the anions apart, and each hydrogen on an anion near its face. That potential, with D3's dispersion, laid the sheet on the film and set the stack's height. Then r²SCAN+rVV10 relaxed its atoms for up to about eight steps at Γ, and r²SCAN at one other k-point lined up the sheet and the film's middle by the potentials at their atoms. The insulator's edges are medians over 6 cells of the glass alone, which PET-MAD quenched and r²SCAN relaxed. They are from PBE0 with 1/ε∞ of exact exchange, in one snapshot of PET-MAD's zero-point and 300 K vibrations. The sheet is cut from the 2H crystal, as r²SCAN+rVV10 relaxes that. Its edges are the free sheet's in HSE06, each moved as spin–orbit coupling moves r²SCAN's. The code is our DFT code, but for the crystal, the spin–orbit shifts and the glass's ε∞, which are VASP's.", "check_against_measurements": {"summary": "This method failed its check, against 20 barriers for holes by photoemission on MoS₂ and WS₂ of one or more layers. A change of insulator was 1.31 eV off (root mean square), where 0.5 was allowed and predicting no change gives 1.28. The values were 1.0 eV off, and the worst, one each of TiO₂ and ZnO, 2.5 eV. Three changes of channel on silica were 0.95 eV off, against 0.57. Six conduction edges by internal photoemission were from 0.4 eV too low to 1.4 eV too high. These figures are from before hydrogen was tethered to the anions in the melt. The channel's gap, which the barrier for electrons subtracts, is unchecked, as are the density, the permittivity and the bonds.", "properties": {}}, "caveats": ["The barriers rest on the dipoles of the film's faces, which the potential and the assumed amount of hydrogen set, and the standard errors leave that out. The potential feels no long-range field, and nothing keeps a film unpolarised. So a stack's barriers are for the film's middle, between faces whose own can differ by 2 eV. An insulator that is grown on a sheet may meet it quite differently, and its screening of the sheet's gap isn't included.", "A stack has a gap if r²SCAN gives it over 0.3 eV at its one k-point. The others are averaged in, and the mean is unsound if they are the majority.", "By our own rule, a cell is partly crystallised if its cations' strongest Bragg peak is over half a perfect crystal's. Glassy ones have 0.15 to 0.4 of it, and some lie between.", "The hybrid's gaps of these glasses can miss those of real films by about 2 eV either way. Silica's is 9.9 eV against a measured 8.9 (Afanas'ev and Stesmans, 2000).", "The quick quench leaves defects in some films, such as molecules of water, or silicon with under four anions."], "this_stack": {"electron_barrier_ev": 1.656, "hole_barrier_ev": 2.603, "r2scan_gap_at_one_k_point_ev": 2.002}, "mean_of_all_stacks": {"electron_barrier_ev": 1.415, "hole_barrier_ev": 2.844, "percent_with_a_gap": 100.0}, "partly_crystallised": false, "strongest_bragg_peak_of_the_cations": 0.25, "closest_pair_across_without_hydrogen": {"atoms": "Se–O", "angstrom": 3.24}, "hydrogens_on_no_anion": 0, "oxygens_with_two_or_more_hydrogens": 1, "quench_ps": 13.8, "structure_from_learned_potential": {"lattice_angstrom": [[11.46, 0.0, 0.0], [-5.73, 9.924, 0.0], [0.0, 0.0, 24.509]], "sites_fractional": [["Mo", 0.1478, 0.6428, 0.0564], ["Se", 0.8166, 0.3111, 0.9903], ["Se", 0.8157, 0.3104, 0.1252], ["Mo", 0.3145, 0.9757, 0.0575], ["Se", 0.9812, 0.644, 0.9896], ["Se", 0.9829, 0.6443, 0.1246], ["Mo", 0.1497, 0.1441, 0.0581], ["Se", 0.8157, 0.8106, 0.99], ["Se", 0.8162, 0.8115, 0.1251], ["Mo", 0.3163, 0.4783, 0.0581], ["Se", 0.9835, 0.1444, 0.9902], ["Se", 0.9824, 0.1436, 0.1248], ["Mo", 0.4826, 0.8106, 0.0566], ["Se", 0.1496, 0.4764, 0.9897], ["Se", 0.1485, 0.4779, 0.125], ["Mo", 0.4832, 0.312, 0.0585], ["Se", 0.1491, 0.9776, 0.99], ["Se", 0.1492, 0.9766, 0.1253], ["Mo", 0.6499, 0.6445, 0.0577], ["Se", 0.3164, 0.3119, 0.9917], ["Se", 0.3159, 0.3115, 0.1259], ["Mo", 0.8156, 0.9773, 0.0574], ["Se", 0.483, 0.6433, 0.9897], ["Se", 0.4834, 0.6458, 0.1249], ["Mo", 0.6497, 0.1439, 0.0577], ["Se", 0.3153, 0.8105, 0.9889], ["Se", 0.314, 0.8075, 0.1232], ["Mo", 0.8158, 0.4777, 0.0576], ["Se", 0.4811, 0.1439, 0.9913], ["Se", 0.4822, 0.1432, 0.125], ["Mo", 0.9821, 0.8105, 0.0575], ["Se", 0.6488, 0.4773, 0.9902], ["Se", 0.6501, 0.4786, 0.1256], ["Mo", 0.9828, 0.3107, 0.0577], ["Se", 0.6499, 0.9784, 0.9895], ["Se", 0.6482, 0.9766, 0.1248], ["Ge", 0.3873, 0.8515, 0.8222], ["O", 0.2067, 0.7374, 0.5733], ["O", 0.329, 0.2733, 0.8702], ["Hf", 0.9176, 0.3018, 0.6063], ["Hf", 0.5633, 0.1504, 0.8121], ["O", 0.1274, 0.788, 0.4153], ["Hf", 0.0033, 0.6955, 0.7795], ["Ge", 0.979, 0.9618, 0.7368], ["O", 0.6696, 0.0312, 0.2619], ["O", 0.6174, 0.0171, 0.4162], ["Hf", 0.4566, 0.3937, 0.5538], ["O", 0.5847, 0.5795, 0.8071], ["Hf", 0.3717, 0.8504, 0.5216], ["O", 0.1949, 0.9854, 0.3377], ["O", 0.1226, 0.4341, 0.3858], ["O", 0.1558, 0.0553, 0.7498], ["Hf", 0.0618, 0.1493, 0.5181], ["O", 0.6632, 0.4493, 0.5837], ["O", 0.6994, 0.0318, 0.6803], ["O", 0.6853, 0.8799, 0.3428], ["O", 0.492, 0.0917, 0.3247], ["O", 0.7416, 0.2563, 0.4619], ["O", 0.2126, 0.4155, 0.6723], ["O", 0.9355, 0.9654, 0.3166], ["O", 0.5087, 0.0594, 0.5093], ["O", 0.2198, 0.0114, 0.6355], ["O", 0.3788, 0.1171, 0.7959], ["O", 0.624, 0.5393, 0.6903], ["O", 0.8823, 0.1186, 0.4788], ["O", 0.4146, 0.1078, 0.418], ["O", 0.1003, 0.8122, 0.7123], ["O", 0.7909, 0.3658, 0.6595], ["O", 0.7733, 0.5837, 0.4443], ["O", 0.4343, 0.5327, 0.5945], ["O", 0.5007, 0.8845, 0.5902], ["Ge", 0.0418, 0.5843, 0.5519], ["Hf", 0.3577, 0.1267, 0.4945], ["O", 0.7478, 0.1912, 0.7742], ["O", 0.9156, 0.7572, 0.6267], ["Hf", 0.7984, 0.5516, 0.6424], ["O", 0.1092, 0.3316, 0.4783], ["O", 0.6273, 0.2682, 0.8757], ["O", 0.1289, 0.57, 0.486], ["O", 0.573, 0.8493, 0.4934], ["Hf", 0.2771, 0.2285, 0.7945], ["O", 0.3869, 0.3206, 0.6367], ["O", 0.3551, 0.6217, 0.3984], ["Hf", 0.8347, 0.3865, 0.7373], ["Ge", 0.6168, 0.5768, 0.4501], ["O", 0.4994, 0.7103, 0.66], ["O", 0.9943, 0.1891, 0.5853], ["Hf", 0.17, 0.6263, 0.4072], ["O", 0.2422, 0.2603, 0.3688], ["O", 0.9428, 0.8879, 0.4189], ["O", 0.9847, 0.6904, 0.5233], ["O", 0.9423, 0.2807, 0.7024], ["O", 0.3935, 0.9343, 0.2295], ["Hf", 0.4104, 0.4984, 0.674], ["Hf", 0.1329, 0.8054, 0.6319], ["O", 0.3437, 0.4481, 0.4959], ["Hf", 0.812, 0.8025, 0.3605], ["O", 0.3576, 0.6615, 0.5307], ["Hf", 0.5058, 0.8816, 0.6717], ["Hf", 0.6732, 0.3008, 0.5363], ["Ge", 0.3767, 0.1625, 0.6365], ["O", 0.4851, 0.9891, 0.8636], ["O", 0.3145, 0.8493, 0.6722], ["O", 0.3564, 0.5706, 0.7494], ["Hf", 0.9422, 0.2915, 0.4183], ["O", 0.2423, 0.9306, 0.5131], ["O", 0.0306, 0.5138, 0.7609], ["Hf", 0.0998, 0.0719, 0.3729], ["O", 0.4881, 0.466, 0.4082], ["O", 0.797, 0.2184, 0.3562], ["O", 0.3512, 0.8205, 0.4369], ["O", 0.1597, 0.0696, 0.4558], ["Hf", 0.292, 0.968, 0.7329], ["O", 0.9195, 0.8178, 0.7764], ["Hf", 0.5449, 0.7275, 0.5673], ["Ge", 0.8974, 0.8946, 0.6065], ["O", 0.6534, 0.7291, 0.4171], ["Ge", 0.5925, 0.4686, 0.7565], ["Hf", 0.6879, 0.0536, 0.4958], ["O", 0.91, 0.5981, 0.8445], ["O", 0.4145, 0.3691, 0.7455], ["O", 0.9948, 0.9521, 0.5457], ["O", 0.8812, 0.4208, 0.5493], ["O", 0.8562, 0.658, 0.3376], ["O", 0.4101, 0.7146, 0.8412], ["O", 0.9965, 0.5952, 0.6261], ["O", 0.6138, 0.8177, 0.764], ["Hf", 0.8316, 0.0782, 0.3138], ["Hf", 0.1453, 0.4278, 0.7422], ["O", 0.4471, 0.1285, 0.6922], ["Hf", 0.0525, 0.8498, 0.4762], ["O", 0.4626, 0.944, 0.7588], ["O", 0.1075, 0.4628, 0.5765], ["O", 0.1476, 0.2967, 0.7902], ["Ge", 0.5098, 0.9749, 0.2832], ["Ge", 0.8182, 0.1154, 0.7294], ["O", 0.2216, 0.8139, 0.8029], ["O", 0.9458, 0.1871, 0.2531], ["O", 0.6773, 0.3807, 0.365], ["Ge", 0.2212, 0.4919, 0.5204], ["O", 0.5968, 0.5996, 0.5192], ["O", 0.8509, 0.571, 0.7263], ["Hf", 0.3166, 0.941, 0.3741], ["O", 0.6503, 0.3565, 0.7725], ["O", 0.8927, 0.0411, 0.7665], ["O", 0.7362, 0.8502, 0.5892], ["O", 0.949, 0.9877, 0.6683], ["O", 0.137, 0.6944, 0.3223], ["Ge", 0.4925, 0.6636, 0.7937], ["O", 0.4671, 0.1964, 0.5751], ["O", 0.7397, 0.1746, 0.5688], ["O", 0.2678, 0.2199, 0.5373], ["O", 0.9735, 0.1582, 0.3782], ["Hf", 0.5303, 0.8146, 0.4022], ["Hf", 0.2956, 0.4202, 0.4124], ["O", 0.5336, 0.3243, 0.4904], ["Ge", 0.8191, 0.5272, 0.3847], ["Hf", 0.6213, 0.1977, 0.3882], ["O", 0.9506, 0.4975, 0.401], ["O", 0.4222, 0.8477, 0.3346], ["H", 0.1468, 0.6599, 0.2878], ["H", 0.3324, 0.9667, 0.238], ["H", 0.052, 0.6963, 0.322], ["H", 0.9063, 0.2095, 0.2233], ["H", 0.7023, 0.8264, 0.7666], ["H", 0.3955, 0.2584, 0.8878], ["H", 0.8489, 0.5515, 0.8738], ["H", 0.6169, 0.2283, 0.9112]]}, "structure_after_r2scan": {"lattice_angstrom": [[11.46, 0.0, 0.0], [-5.73, 9.924, 0.0], [0.0, 0.0, 24.509]], "sites_fractional": [["Mo", 0.0703, 0.5742, 0.0584], ["Se", 0.7382, 0.2402, 0.9927], ["Se", 0.7373, 0.2409, 0.1272], ["Mo", 0.2367, 0.9075, 0.0585], ["Se", 0.9029, 0.574, 0.991], ["Se", 0.9041, 0.5748, 0.1265], ["Mo", 0.0704, 0.0743, 0.0592], ["Se", 0.7371, 0.7416, 0.9909], ["Se", 0.7375, 0.7415, 0.1266], ["Mo", 0.2375, 0.408, 0.059], ["Se", 0.9043, 0.0746, 0.9912], ["Se", 0.9034, 0.0732, 0.1271], ["Mo", 0.4041, 0.7413, 0.0585], ["Se", 0.0707, 0.4071, 0.9911], ["Se", 0.0713, 0.4088, 0.1268], ["Mo", 0.4035, 0.242, 0.0589], ["Se", 0.0705, 0.9083, 0.9908], ["Se", 0.0706, 0.9074, 0.1267], ["Mo", 0.5707, 0.5748, 0.0588], ["Se", 0.2361, 0.2409, 0.9914], ["Se", 0.2369, 0.2414, 0.1271], ["Mo", 0.7369, 0.908, 0.0588], ["Se", 0.404, 0.5743, 0.9908], ["Se", 0.4044, 0.5752, 0.1266], ["Mo", 0.5702, 0.0734, 0.0593], ["Se", 0.2373, 0.7412, 0.9905], ["Se", 0.2366, 0.7404, 0.1261], ["Mo", 0.7368, 0.4078, 0.0591], ["Se", 0.4041, 0.0751, 0.9911], ["Se", 0.4031, 0.0751, 0.1261], ["Mo", 0.904, 0.7415, 0.0587], ["Se", 0.5705, 0.4083, 0.9912], ["Se", 0.5704, 0.4084, 0.1268], ["Mo", 0.9049, 0.2408, 0.0595], ["Se", 0.5707, 0.9081, 0.9908], ["Se", 0.5702, 0.9068, 0.1268], ["Ge", 0.4051, 0.8685, 0.8192], ["O", 0.2281, 0.7532, 0.5733], ["O", 0.3666, 0.3104, 0.868], ["Hf", 0.9374, 0.3194, 0.6063], ["Hf", 0.5793, 0.1667, 0.8101], ["O", 0.1448, 0.8035, 0.4174], ["Hf", 0.0233, 0.7141, 0.7768], ["Ge", 0.9982, 0.981, 0.736], ["O", 0.6879, 0.0422, 0.2595], ["O", 0.6377, 0.0342, 0.4173], ["Hf", 0.4769, 0.412, 0.5539], ["O", 0.6039, 0.5963, 0.8068], ["Hf", 0.3901, 0.8684, 0.5208], ["O", 0.2118, 0.9997, 0.3393], ["O", 0.1421, 0.45, 0.3863], ["O", 0.1739, 0.0736, 0.7502], ["Hf", 0.0833, 0.1682, 0.5184], ["O", 0.6834, 0.4675, 0.5834], ["O", 0.7191, 0.0502, 0.6792], ["O", 0.7082, 0.903, 0.3444], ["O", 0.5127, 0.1013, 0.3235], ["O", 0.7621, 0.2733, 0.4611], ["O", 0.2322, 0.4313, 0.6723], ["O", 0.9565, 0.9843, 0.3157], ["O", 0.5282, 0.0771, 0.5083], ["O", 0.2439, 0.035, 0.6396], ["O", 0.3961, 0.135, 0.7931], ["O", 0.6432, 0.5588, 0.6902], ["O", 0.903, 0.1375, 0.4792], ["O", 0.433, 0.1217, 0.4171], ["O", 0.1166, 0.8305, 0.7092], ["O", 0.8131, 0.3855, 0.6582], ["O", 0.7936, 0.5948, 0.4462], ["O", 0.4553, 0.5517, 0.5946], ["O", 0.5221, 0.9063, 0.5881], ["Ge", 0.0622, 0.6028, 0.5525], ["Hf", 0.3783, 0.1447, 0.4935], ["O", 0.7653, 0.2074, 0.7733], ["O", 0.9279, 0.7749, 0.6264], ["Hf", 0.8175, 0.5709, 0.6423], ["O", 0.1302, 0.3499, 0.4783], ["O", 0.6379, 0.2808, 0.8743], ["O", 0.1479, 0.5873, 0.4862], ["O", 0.5925, 0.8657, 0.4928], ["Hf", 0.2978, 0.2485, 0.7954], ["O", 0.4121, 0.3408, 0.6369], ["O", 0.3744, 0.6379, 0.4016], ["Hf", 0.8534, 0.4024, 0.7363], ["Ge", 0.6384, 0.5925, 0.4503], ["O", 0.518, 0.7314, 0.6588], ["O", 0.0136, 0.2066, 0.585], ["Hf", 0.1886, 0.6419, 0.4071], ["O", 0.2618, 0.2765, 0.3705], ["O", 0.9611, 0.9056, 0.4192], ["O", 0.0072, 0.7129, 0.5262], ["O", 0.9612, 0.2973, 0.7016], ["O", 0.3869, 0.9085, 0.2392], ["Hf", 0.4297, 0.5173, 0.6737], ["Hf", 0.1515, 0.8268, 0.6285], ["O", 0.3636, 0.4659, 0.4973], ["Hf", 0.8323, 0.8226, 0.3599], ["O", 0.3783, 0.68, 0.5303], ["Hf", 0.524, 0.9031, 0.6694], ["Hf", 0.6953, 0.3212, 0.5353], ["Ge", 0.4033, 0.1836, 0.6368], ["O", 0.4996, 0.005, 0.8613], ["O", 0.3311, 0.8673, 0.6696], ["O", 0.3769, 0.5894, 0.7487], ["Hf", 0.9607, 0.306, 0.4176], ["O", 0.2612, 0.9501, 0.5156], ["O", 0.0483, 0.53, 0.7598], ["Hf", 0.1191, 0.0891, 0.3731], ["O", 0.507, 0.481, 0.4098], ["O", 0.8148, 0.2324, 0.3553], ["O", 0.37, 0.8386, 0.4365], ["O", 0.1787, 0.0862, 0.4561], ["Hf", 0.3084, 0.9869, 0.7298], ["O", 0.9369, 0.8346, 0.7739], ["Hf", 0.5645, 0.7453, 0.5665], ["Ge", 0.9146, 0.9153, 0.6062], ["O", 0.6738, 0.7435, 0.4164], ["Ge", 0.6114, 0.4864, 0.7562], ["Hf", 0.7074, 0.0702, 0.4966], ["O", 0.9437, 0.6323, 0.8456], ["O", 0.433, 0.3856, 0.745], ["O", 0.017, 0.9717, 0.5466], ["O", 0.9031, 0.4399, 0.5487], ["O", 0.8681, 0.6735, 0.3381], ["O", 0.4283, 0.7328, 0.8397], ["O", 0.0166, 0.6166, 0.6262], ["O", 0.6367, 0.8349, 0.7646], ["Hf", 0.8538, 0.0972, 0.312], ["Hf", 0.166, 0.4465, 0.742], ["O", 0.4754, 0.1445, 0.6909], ["Hf", 0.0717, 0.8678, 0.4764], ["O", 0.4816, 0.9603, 0.7562], ["O", 0.1281, 0.4808, 0.5774], ["O", 0.1674, 0.3156, 0.7895], ["Ge", 0.5289, 0.9802, 0.2836], ["Ge", 0.8365, 0.1322, 0.729], ["O", 0.2408, 0.8324, 0.7985], ["O", 0.9737, 0.2134, 0.2547], ["O", 0.6968, 0.3951, 0.3654], ["Ge", 0.2407, 0.5106, 0.5209], ["O", 0.6179, 0.6189, 0.5191], ["O", 0.8676, 0.586, 0.7262], ["Hf", 0.3363, 0.9549, 0.3727], ["O", 0.6689, 0.3742, 0.7714], ["O", 0.9114, 0.0591, 0.7664], ["O", 0.7567, 0.8776, 0.5864], ["O", 0.968, 0.0083, 0.6677], ["O", 0.181, 0.7309, 0.322], ["Ge", 0.513, 0.6816, 0.7936], ["O", 0.4883, 0.2136, 0.5745], ["O", 0.7599, 0.1948, 0.5686], ["O", 0.2883, 0.237, 0.5376], ["O", 0.9916, 0.1734, 0.3782], ["Hf", 0.5518, 0.831, 0.4035], ["Hf", 0.3149, 0.4367, 0.4138], ["O", 0.5534, 0.3424, 0.4902], ["Ge", 0.8375, 0.5438, 0.3843], ["Hf", 0.6397, 0.2112, 0.3877], ["O", 0.9719, 0.5168, 0.3983], ["O", 0.4479, 0.8583, 0.3364], ["H", 0.2249, 0.7378, 0.2872], ["H", 0.376, 0.9769, 0.2208], ["H", 0.0996, 0.7363, 0.316], ["H", 0.9599, 0.2545, 0.2232], ["H", 0.7249, 0.843, 0.7684], ["H", 0.4348, 0.3063, 0.8894], ["H", 0.9026, 0.605, 0.8808], ["H", 0.6464, 0.2487, 0.9097]]}, "definitions": "The barrier for holes is the channel's valence edge less the insulator's, and that for electrons is the insulator's conduction edge less the channel's. By our own rule, the glass's valence edge passes over one filled level for every 20 anions, which in oxides usually puts it 0.2 to 0.7 eV under the highest, and with nitrogen can put it further. Its conduction edge passes over up to as many empty levels that are spread over fewer than ten atoms.", "run_times": ["r²SCAN and HSE06 on the channel in our DFT code, 2 runs (3 to 12 atoms): 10 to 58 s each on 16 vCPUs (AMD EPYC).", "melt, quench and vibrations of the glass with PET-MAD, 6 runs (102 atoms): 838 to 933 s each on 4 vCPUs (Intel Xeon).", "r²SCAN relaxation of the glass in our DFT code, 6 runs (102 atoms): 213 to 309 s each on 16 vCPUs (AMD EPYC).", "levels of the glass in our DFT code, once with HSE06 and twice with dielectric-dependent PBE0, 6 runs (102 atoms): 456 to 827 s each on 16 vCPUs (AMD EPYC, Intel Xeon).", "melt and quench of the film with PET-MAD, 16 runs (132 atoms): 987 to 2,175 s each on 4 vCPUs (AMD EPYC, Intel Xeon).", "relaxation of the sheet on the film with PET-MAD and D3, 16 runs (168 atoms): 378 to 940 s each on 4 vCPUs (AMD EPYC, Intel Xeon).", "r²SCAN+rVV10 relaxation of the stack in our DFT code, 16 runs (168 atoms): 111 to 201 s each on 16 vCPUs (AMD EPYC)."]}